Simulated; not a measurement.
{"formula": "Sr3P6O6N8", "space_group": "P-3", "property": "point defect", "of": {"defect": "F on O's site"}, "method": {"name": "HSE06 supercell at one k-point, with the atoms held where r²SCAN left them after a search in PBEsol, and corrected for its size", "program": "VASP 6.6.1, with our DFT code for the band gap and the permittivities, and pydefect 0.10.1 for the correction"}, "notes": ["Charges from +1 to −3 were calculated, in a supercell of 69 atoms whose images lie 9.5 Å apart. There, at one mean-value k-point, away from Γ, VASP relaxed 18 defect structures with PBEsol, and then, with r²SCAN, the best at each charge that the defect held. A relaxation stops, often at its first step in the second functional, once it is predicted to gain under 4 meV more in the first or 8 meV in the second, and that gain is counted. One that runs out of steps may have up to 50 meV left. The size correction (after Kumagai and Oba) uses a static permittivity of 9.9 to 12.9 by axis.", "The study in r²SCAN has these doubts. A charge more negative than −1 would be unusual for this defect, and isn't counted. Its last electrons may be trapped on the host's atoms beside it. Whether a charge more negative than −1 is stable isn't known, since that turns on an energy that this method can't give. The hybrid ran only on its structures, so a level beside a charge of −3 isn't settled here either.", "Only the nearest neighbours are listed, so longer bonds may be left out.", "The remaining notes are on the crystal's structure and ground state.", "The gap in r²SCAN is typically 20 to 30% too narrow, by our tests."], "caution": "Some of these results are doubtful; see the notes after them.", "structure": {"cell": {"a": 7.312, "c": 6.031}, "sites": [["Sr", "1a", 0, 0, 0], ["Sr", "2d", "1/3", "2/3", 0.1158], ["P", "6g", 0.176, 0.3982, 0.6104], ["O", "6g", 0.0739, 0.3641, 0.8387], ["N", "2d", "1/3", "2/3", 0.58], ["N", "6g", 0.0275, 0.3302, 0.3942]], "relaxed_in": "r²SCAN", "starting_structure": "a measured one from the Crystallography Open Database"}, "values": {"host_band_gap_eV": 6.01, "stable_charges": [1, -1], "further_charges_may_be_stable": true, "transition_levels": [{"charges": "+1/-1", "above_valence_band_eV": 3.09, "below_conduction_band_eV": 2.92}]}, "ground_state": {"method": "r²SCAN", "program": "our DFT code", "energy_above_hull_meV_per_atom": 0, "magnetic_order": "none"}, "notes_on_the_results": {"notes": ["VASP then ran HSE06 on five of the defect's structures and on the perfect cell, with the atoms held. Those are the states that were stable in r²SCAN or might become so, and the hybrid hasn't tested any other charge. The valence-band top is the perfect cell's highest level, moved by r²SCAN's step from its k-point to the true top, and the gap of 6.0 eV is HSE06's by our DFT code.", "As the Fermi level rises through the gap, the defect's charge seems to go from +1 to −1, then −3. (+1/−1) lies 3.09 eV above the valence-band top and 2.92 eV below the conduction-band bottom. It takes more than one electron at once (negative U), and there the charge 0 lies 0.53 eV higher. (−1/−3) isn't settled, and came out 4.19 eV above the valence-band top and 1.82 eV below the conduction-band bottom. It takes more than one electron at once (negative U), and there the charge −2 lies 0.38 eV higher.", "Counting from the valence-band top, the study from r²SCAN's energies, in the same gap, has (+1/−1) at 3.04 eV; (−1/−3) at 4.15 eV. Not all of that study's levels are settled.", "At a charge of +1, it has 1 P at 1.62 Å, where O had 1 P at 1.53 Å. At a charge of −1, it has 3 Sr at 2.35 to 2.50 Å, 1 N at 2.57 Å, 2 O at 2.59 Å and 1 P at 2.68 Å, where O had 1 P at 1.53 Å and 1 Sr at 2.62 Å, and lies 1.1 Å off the site. At a charge of −3, it has 3 Sr at 2.37 to 2.44 Å, 2 O at 2.55 Å, 1 N at 2.57 Å and 2 P at 2.72 to 2.84 Å, where O had 1 P at 1.53 Å and 1 Sr at 2.62 Å, and lies 1.1 Å off the site, and one P atom has moved 1.2 Å off its site.", "HSE06 often makes so wide a gap too narrow, by a few tenths of an eV or, in the widest, by over 2 eV, so levels may lie further from one edge or both than is given, and one just inside the true gap may be missed."], "on_the_method": {"known_error": "Twenty donors' levels were 0.13 eV from measured ones on average, but the eight deeper than 0.1 eV were 0.3 off and the worst 1.2."}}, "run_times": {"this_property": ["Our DFT code, r²SCAN single point (23 atoms, 4×4×4 k-mesh): 12 s on 4 vCPUs (AMD EPYC).", "Our DFT code, HSE06 single point with band energies (23 atoms, 3×3×3 k-mesh, bands at 2 k-points): 49 s on 16 vCPUs (AMD EPYC).", "Our DFT code, r²SCAN single point with band energies (23 atoms, 80 k-points, bands at 4 k-points): 10 s on 4 vCPUs (AMD EPYC).", "Our DFT code, r²SCAN DFPT Γ-point phonons, permittivity and Born charges with their ground state (23 atoms, 4×4×4 k-mesh, further k-points of its own for the field's response): 53 s on 16 vCPUs (AMD EPYC).", "pydefect, finite-size charge corrections, 23 runs: 2 to 4 s each on 4 vCPUs (AMD EPYC), summing to 63 s.", "Its runs, timed or not, include those on the perfect crystal, and the semilocal search for the defect's structures."]}}